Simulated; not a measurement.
{"compound": "Al(C8H20N3)H2", "formula": "C8H22AlN3", "g_per_mol": 187.3, "ligands_with_charges_guessed_from_their_bond_lengths": {"C8H20N3": "CN(C)CC[N-]CCN(C)C, bound by 3 N", "H": "[H-], bound by 1 H"}, "crystal": "The start is a measured structure (at 173 K, Luo et al., 2006, doi:10.1039/b607164c; COD 7007543). As it's used here, it's in Pbcn and is made of molecules, with 4 C8H22AlN3 in a primitive cell.", "method": "Plane-wave PAW DFT in VASP 6.6.1, at 520 eV, without spin–orbit coupling. rev-vdW-DF2 relaxed the crystal, with its cell and in its starting symmetry unless a mode at Γ proved clearly unstable, and the free molecule. r²SCAN-D4, r²SCAN+rVV10 and, in all but the dearest crystals, PBE0-D4 are single points on those structures. The compound is taken to stay this crystal and to evaporate whole: melting, other crystal forms, the loss of a ligand and decomposition weren't calculated, so a value doesn't show that it can be sublimed. Each molecule is in a cube that keeps it over 9 Å from its images, with a dipole correction. The crystal's k-mesh is 2×2×2 for its energies, in a primitive cell of 9.2×10.9×11.6 Å, and repeats over at least 10.5 Å for its relaxation. PBE0's exact exchange is cut off at 7 Å in both phases. No larger or smaller molecule was tried in the vapour. Its vibrations weren't calculated, so it has no vapour pressure, and the crystal's stability is untested.", "known_errors": ["In a check against measurements, rev-vdW-DF2 met our marks for enthalpies and temperatures, but missed our mark for changes between like compounds. They're mostly halides, carbonyls, cyclopentadienyls and β-diketonates, with no amide or alkoxide. Some vibrations, single points and gases' shapes were redone after its first scores.", "On 69 measured crystals the enthalpy's mean error was 13% in rev-vdW-DF2, 13% in r²SCAN-D4, 19% in r²SCAN+rVV10 and 11% in PBE0-D4, with biases of +8%, +3%, +17% and +3%. Part of that is the measurements', as two of one compound differ by 13% on average, in the 39 that have several. In rev-vdW-DF2 the change between 92 like pairs was off by 14 kJ/mol (81% of its mean size), with the right sign in 40 of the 53 changes of 10 kJ/mol or more.", "On 29, the kelvins at which a measured pressure is reached were off by 8%, 12%, 8% and 12%, in that order of methods, and the pressures by a mean 1.0, 1.6, 1.0 and 1.7 powers of ten. For the 16 metal-organics, hypothetical packings included, log10 of the calculated pressure over the measured one averaged +1.2, +1.9, +0.1 and +2.4, and 9 M(acac)3's entropies of sublimation were 12 to 20% too high, which r²SCAN+rVV10's high enthalpies offset.", "Hypothetical packings were off by 24% in 25 enthalpies and 15% in 6 temperatures, in rev-vdW-DF2. The worst temperature, ZrBr4's, was off by -44%.", "A second DFT program, our DFT code, repeated 44 early crystals' static energies on the same structures. It differed by a mean 1.5% in r²SCAN+rVV10, but was always lower in rev-vdW-DF2: by 4 to 7% for compounds with carbon, and by up to 18% for halides.", "In small crystals, 680 eV (six tested) or finer grids (five) moved the static energies by 0.6% at most. Another 3 Å on the least vacuum and the mesh's least repeat (eleven) moved them by up to 0.3%, or 2% in SbI3. A larger cell for the vibrations moved six crystals' entropies by up to 1.6%, and their lowest optical modes by up to 7%, but in 39 whose first cell had forces of over 0.04 eV/Å it moved the entropy by up to 6%, and in 17 of those a low mode by 10 to 58%. ", "For a random 30 early molecules of over 35 atoms, a longer search of the gas's shapes, from another seed, gained at most 0.6 kJ/mol (0.3% of the static energy). "], "spin": {"net_unpaired_electrons": "0", "about": "No other spin of the crystal's own molecule was calculated."}, "sublimation": [{"change": "Al(C8H20N3)H2, crystal → Al(C8H20N3)H2, gas", "static_energy_kJ_per_mol": {"rev-vdW-DF2": 93.1, "r²SCAN-D4": 82.7, "r²SCAN+rVV10": 92.8, "PBE0-D4": 79.8, "range": "13.3 kJ/mol, 15% of their mean size"}, "enthalpy_at_298_K_kJ_per_mol_guessed_as_2RT_less": {"rev-vdW-DF2": 88.2, "r²SCAN-D4": 77.7, "r²SCAN+rVV10": 87.9, "PBE0-D4": 74.8, "range": "13.4 kJ/mol, 16% of their mean size"}}], "parts_of_the_first_static_energy_kJ_per_mol": {"parting_the_rigid_molecules_in_rev-vdW-DF2": 95.0, "their_relaxing_in_the_gas_in_rev-vdW-DF2": -1.9, "the_D4_term_of_r²SCAN-D4": 49.2, "the_D4_term_of_PBE0-D4": 76.4}, "in_rev-vdW-DF2": {"mean_bonds_Å": {"measured": {"Al–N": 2.049}, "relaxed_crystal": {"Al–N": 2.071}, "gas": {"Al–N": 2.072}}, "crystal": {"density_g_per_cm3": 1.069, "short_contacts_between_molecules_Å": {"H···H": 2.07, "C···H": 2.83, "C···C": 3.5}, "space_group": "Pbcn", "hall_symbol": "-P 2n 2ab", "cell_Å_and_degrees": [10.899, 11.584, 9.218, 90.0, 90.0, 90.0], "fractional_sites": "Al 0.5000 0.3208 0.7500; N 0.5000 0.1605 0.7500; N 0.6170 0.2887 0.9373; C 0.5890 0.0956 0.8302; C 0.5410 0.2664 0.0667; C 0.7061 0.3810 0.9689; C 0.6819 0.1816 0.8918; H 0.6393 0.0324 0.7608; H 0.5471 0.0432 0.9193; H 0.5982 0.2332 0.1569; H 0.4964 0.3472 0.1004; H 0.4699 0.2024 0.0405; H 0.7712 0.3544 0.0550; H 0.6570 0.4588 0.0053; H 0.7572 0.4009 0.8692; H 0.7357 0.1458 0.9833; H 0.7466 0.2073 0.8056; H 0.6030 0.3957 0.6622"}, "gas": {"Al(C8H20N3)H2": {"search": "The learned potential OrbMol-v2 relaxed 16 shaken starts, with any groups turned, and no other isomer tried. DFT relaxed the shape that it has in the crystal's start, and the potential's lowest. They ended within 0.3 kJ/mol.", "ligand_atoms_at_bonding_distance": "Al has 2 H and 3 N", "dipole_D": 1.16, "structure_Å": "Al 0.552 -0.254 0.518; N -0.735 0.338 -0.690; N -1.159 -1.394 1.235; N 1.772 1.112 -0.659; C -1.992 -0.336 -0.828; C -0.507 1.484 -1.519; C -1.956 -0.563 2.156; C -0.791 -2.660 1.886; C 2.895 1.693 0.091; C 2.269 0.419 -1.862; C -1.894 -1.639 -0.031; C 0.776 2.153 -1.018; H -2.233 -0.597 -1.885; H -2.858 0.277 -0.472; H -1.330 2.234 -1.461; H -0.418 1.228 -2.605; H -2.905 -1.068 2.420; H -1.371 -0.377 3.066; H -2.174 0.404 1.684; H -1.690 -3.241 2.170; H -0.205 -2.444 2.790; H -0.168 -3.251 1.201; H 3.586 0.890 0.385; H 2.513 2.174 1.001; H 3.445 2.434 -0.521; H 2.770 1.130 -2.547; H 2.978 -0.361 -1.557; H 1.431 -0.062 -2.382; H -2.889 -2.082 0.173; H -1.297 -2.369 -0.603; H 1.198 2.859 -1.761; H 0.557 2.709 -0.092; H 1.465 -1.563 0.209; H 0.809 0.519 1.927"}}}, "run_times": ["r²SCAN single point on a molecule, to choose its spin, in VASP (34 atoms): 74 s on 16 vCPUs (AMD EPYC).", "rev-vdW-DF2 relaxation of a crystal and its cell in VASP (136 atoms): 513 s on 16 vCPUs (AMD EPYC).", "single points on a crystal, up to r²SCAN+rVV10, in VASP (136 atoms): 344 s on 16 vCPUs (AMD EPYC).", "single points on a crystal, up to PBE0, in VASP (136 atoms): 1,780 s on 16 vCPUs (AMD EPYC).", "rev-vdW-DF2 single point on a molecule in its crystal's shape, in VASP (34 atoms): 110 s on 16 vCPUs (AMD EPYC).", "a search of a molecule's shapes, with the learned potential OrbMol-v2 (34 atoms): 39 s on 8 vCPUs (Intel Xeon).", "rev-vdW-DF2 relaxation of a molecule in VASP, 2 runs (34 atoms): 299 to 358 s each on 16 vCPUs (AMD EPYC).", "single points on a molecule, up to r²SCAN+rVV10, in VASP (34 atoms): 279 s on 16 vCPUs (AMD EPYC).", "single points on a molecule, up to PBE0, in VASP (34 atoms): 120 s on 16 vCPUs (AMD EPYC)."]}